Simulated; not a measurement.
{"formula": "V12Au3Si", "space_group": "Pmmm", "property": "a calculation that gave no result", "of": {"calculation": "magnetocrystalline anisotropy", "settings": {"functional": "r2SCAN", "self-consistent": false}}, "method": {"name": "magnetocrystalline anisotropy, for the crystal as relaxed in r²SCAN", "program": "dft"}, "notes": ["The remaining notes are on the crystal's structure and ground state.", "r²SCAN can give a metal moments that are too large, or that the real one lacks, and can choose the wrong order."], "caution": "The crystal's structure or ground state is in some doubt; see the notes after the results.", "structure": {"cell": {"a": 4.815, "b": 4.841, "c": 9.658}, "sites": [["V", "2i", 0.2495, 0, 0], ["V", "2j", 0.2627, 0, 0.5], ["V", "2r", 0, 0.5, 0.1243], ["V", "2r", 0, 0.5, 0.375], ["V", "4v", 0.5, 0.2541, 0.2616], ["Au", "1f", 0.5, 0.5, 0], ["Au", "2q", 0, 0, 0.2504], ["Si", "1h", 0.5, 0.5, 0.5]], "relaxed_in": "r²SCAN", "starting_structure": "a calculated one from the Alexandria database"}, "ground_state": {"method": "r²SCAN", "program": "dft", "energy_above_hull_meV_per_atom": 12, "magnetic_order": "antiferromagnetic"}, "notes_on_the_results": {"notes": ["The anisotropy is not settled, since the spins' response to spin–orbit coupling comes out unstable. An unstable response may be the method's fault, or the calculated collinear order may be no minimum.", "The remaining notes are on the crystal's structure and ground state.", "In its magnetic order, a distortion shifts atoms by up to 0.03 Å, which is averaged out in the structure that is given."]}, "run_times": {"this_calculation": ["r²SCAN single point with force-theorem magnetic anisotropy, stopped by an error, 3 runs (16 atoms, 160 k-points, spin-polarised): 3.8 to 9.4 min each on 16 vCPUs (AMD EPYC), summing to 18 min."]}}